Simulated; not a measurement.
{"subject": "Diffusion of one Ti adatom on Rh(111) under 3% of biaxial compression", "series": ["Adatoms on Rh(111) under 3% of biaxial compression, in which the adatom changes", "Ti adatoms on Rh(111), under strain, in which the biaxial strain changes"], "substrate": "The cell has Rh₆₄ and one adatom, in 10.37 × 10.37 Å at 60°, and is 22.1 Å high. It was cut from the fcc crystal (a = 3.780 Å in PBEsol), with close-packed rows along x, and its lowest 32 atoms are held. The clean slab was relaxed in each semilocal method, also from one random shake, which found nothing lower by over 0.02 eV. No other reconstruction was tried, whatever the real face does.", "method": {"PBEsol": "Plane-wave PAW in the DFT code, with a cutoff of 420 eV (the middle of a smooth one), 3 × 3 k-points centred on Γ, Gaussian smearing of 0.15 eV extrapolated to zero, and a dipole correction. Sites and saddles were run without spin, unless a test of each found a lower magnetic state. Each site and saddle is converged to 0.03 eV/Å on DFT's own forces, and each saddle's DFT curvature along its path is negative or nearly zero, unless a doubt says otherwise. Forces had an SCF tolerance of 1e-6 eV an atom, which is looser than the default. Each energy had the default, and the program's search for lower electronic states. In a magnetic slab that search keeps the order of the slab's moments.", "r²SCAN+rVV10": "Converged in the same way at its own lattice constant (+0.2%), with a cutoff of 450 eV. Its points began at PBEsol's, and it had no search of its own for other sites or paths.", "RPBE": "Converged in the same way at its own lattice constant (+1.9%), with a cutoff of 420 eV. Its points began at PBEsol's, and it had no search of its own for other sites or paths.", "search": "The learned potential PET-MAD-S v1.6.0, corrected to this case's 10 PBEsol points, proposed the structures. From 6 unlike places it found 2 sites and traced 2 paths between sites, and 4 exchanges with one surface atom, of which DFT followed the lowest if it came within about 0.6 eV of the hops. Every energy here is DFT's, but which sites a saddle joins, and the stability of each point in other directions, rest on that corrected potential. An exchange that DFT didn't follow can still end far below the adatom's lowest site.", "left_out": "The energies have no zero-point or thermal part, and no spin–orbit coupling. The cell is neutral, and the surface has no defects but those named."}, "known_errors": ["No measurement on a strained, capped, alloyed or partly covered metal was compared. Against 87 measured barriers on flat faces, mostly of metals, r²SCAN+rVV10's median error is 26% (0.08 eV), more often too high than too low, which misses our mark of 20%. Between cases that share an adatom or a substrate and differ by over 0.1 eV, it has the right order in 169 of 186 pairs, with a mean error of 47% of the mean difference. The measurements have errors too, and those of different laboratories sometimes differ severalfold. On the 67 that all three have, the median errors are 25% in r²SCAN+rVV10, 26% in PBEsol and 19% in RPBE.", "Against 26 measured adsorption energies of metal atoms, nearly all on metals, r²SCAN+rVV10's median error is 26% (0.53 eV; always guessing the measured median gives 15%), and it binds too strongly in 21. That misses our mark of 10%.", "A harder search from other starts, begun on another potential, was made for 24 random cases of this sort. It changed none of 31 barriers by over 0.03 eV, and 2 more had a value in only one of the searches. Rearranged structures are only met by chance, and it met one over 0.1 eV below the usual search's lowest in 1 of those cases. In one its lowest site was 1.6 eV (20%) higher.", "In 15 random cases on flat metals, two more layers with a finer k-mesh and more vacuum changed barriers by a mean of 0.01 eV (2% of their mean size) and at most 0.03 eV, and adsorption energies by a mean of 0.04 eV (1% or less of their mean size) and at most 0.14 eV. In 1 case the larger cell gave no barrier. In one more the two cells' lowest sites were unlike structures, 2.8 eV apart.", "In 11 random cases on flat metals, a wider cell changed barriers by a mean of 0.01 eV (3% of their mean size) and at most 0.07 eV, and adsorption energies by a mean of 0.04 eV (1% of their mean size) and at most 0.11 eV. In one more the two cells' lowest sites were unlike structures, 1.1 eV apart."], "meanings": "An adsorption energy is from the clean slab and the free atom, and is negative where the atom binds. A barrier for hopping is the highest saddle on the lowest route that was found from the adatom's lowest site to a copy of it, less that site's energy. A structure counts as rearranged, and not as a site, if an atom of the slab has left its place, or if the adatom lies over 2 Å below where it would touch the slab from above (by covalent radii).", "doubts": ["Some of these results are doubtful; see the notes after them."], "energies_eV": {"barrier for hopping, in the easiest direction": {"PBEsol": 0.263, "r²SCAN+rVV10": 0.27, "RPBE": 0.246}, "adsorption energy": {"PBEsol": -6.895, "r²SCAN+rVV10": -6.062, "RPBE": -5.792}}, "agreement_between_methods": ["The barrier for hopping spans 0.024 eV among these 3 methods, or 9% of their mean size.", "The adsorption energy spans 1.103 eV among these 3 methods, or 18% of their mean size.", "They agree on the sign of each energy that more than one of them gives."], "rates_per_second": {"about": "At 25, 100, 250 and 400 °C, for crossing one copy of that saddle from the site that its barrier counts from, by transition-state theory with no tunnelling or recrossing. Every method takes PBEsol's prefactors, which treat the adatom alone, on a held slab, as a quantum harmonic oscillator. The prefactors haven't been checked against measurements, and an error of 0.1 eV in a barrier changes a rate 49-fold at 25 °C and 5.6-fold at 400 °C.", "hopping, in the easiest direction": {"prefactor": "3.0e12, 3.0e12, 2.9e12, 2.9e12 (from vibrations of 3.7, 3.7 and 9.7 THz at the site, and 4.6 and 9.6 THz across the saddle)", "PBEsol": "1.1e8, 8.3e8, 8.6e9, 3.2e10", "r²SCAN+rVV10": "8.1e7, 6.7e8, 7.4e9, 2.8e10", "RPBE": "2.1e8, 1.4e9, 1.3e10, 4.2e10", "fastest_over_slowest": "2.5, 2.1, 1.7, 1.5"}}, "routes_in_PBEsol": {"barrier for hopping, in the easiest direction": "Routes of this height span the whole plane. On the corrected potential one of them has 2 moves, of 1.5 and 1.5 Å, and advances by (1.3, 2.2) Å."}, "sites_and_saddles_in_PBEsol": {"lowest site": {"place": "an hcp hollow (above an atom of the second layer)", "nearest_neighbours_A": "3 Rh at 2.29", "height_over_the_clean_slab's_outermost_atom_A": 1.77, "most_displaced_atom_of_the_slab": "Rh, by 0.11 Å", "adatom's_Bader_charge_e": 1.16, "adatom's_Hirshfeld_moment_muB": 0.0, "change_in_the_work_function_eV": -1.13, "atoms_around_the_adatom_A": "Ti 0.00 0.00 0.00; Rh 1.35 0.78 -1.68; Rh 0.00 -1.56 -1.68; Rh -1.35 0.78 -1.68; Rh 0.00 3.00 -1.75; Rh 2.60 -1.50 -1.75; Rh -2.60 -1.50 -1.75; Rh 0.00 0.00 -3.95"}, "saddle of the hop": {"energy_over_the_lowest_site_eV": 0.263, "place": "a bridge", "nearest_neighbours_A": "2 Rh at 2.21", "height_over_the_clean_slab's_outermost_atom_A": 1.8, "most_displaced_atom_of_the_slab": "Rh, by 0.13 Å", "adatom's_Bader_charge_e": 1.15, "adatom's_Hirshfeld_moment_muB": 0.0, "change_in_the_work_function_eV": -1.15, "adatom's_rough_share_of_the_motion_along_the_path": 0.94, "atoms_around_the_adatom_A": "Ti 0.00 0.00 0.00; Rh -0.58 1.24 -1.73; Rh 0.79 -1.12 -1.73; Rh -1.83 -1.06 -1.67; Rh 2.06 1.19 -1.72; Rh -3.15 1.20 -1.78; Rh -0.54 -3.33 -1.78; Rh 0.77 3.45 -1.80; Rh 3.37 -1.06 -1.80; Rh 0.77 0.44 -3.99"}, "other site 1": {"energy_over_the_lowest_site_eV": 0.162, "place": "an fcc hollow (above no atom of the second layer)", "nearest_neighbours_A": "3 Rh at 2.29", "height_over_the_clean_slab's_outermost_atom_A": 1.82, "most_displaced_atom_of_the_slab": "Rh, by 0.13 Å", "adatom's_Bader_charge_e": 1.16, "adatom's_Hirshfeld_moment_muB": 0.0, "change_in_the_work_function_eV": -1.14, "atoms_around_the_adatom_A": "Ti 0.00 0.00 0.00; Rh 1.33 -0.77 -1.70; Rh 0.00 1.54 -1.70; Rh -1.33 -0.77 -1.70; Rh 2.60 1.50 -1.80; Rh 0.00 -3.01 -1.80; Rh -2.61 1.50 -1.80"}}, "clean_surface": {"work_function_eV": {"PBEsol": 5.37, "r²SCAN+rVV10": 5.32, "RPBE": 5.04}, "top_layer's_d_band_centre_from_the_Fermi_level_eV": {"PBEsol": {"Rh": -2.06}}, "largest_Hirshfeld_moment_of_an_atom_muB": {"PBEsol": 0.0, "r²SCAN+rVV10": 0.25, "RPBE": 0.0}}, "free_atom": {"moment_muB": {"PBEsol": 4.0, "r²SCAN+rVV10": 4.0, "RPBE": 3.7}, "note": "Each is that method's lowest state, while the real atom has 2 unpaired electrons (by ASE's table)."}, "notes_on_the_results": {"doubts": ["The clean slab is magnetic in r²SCAN+rVV10 (up to 0.25 μB on an atom), but not in PBEsol and RPBE. That magnetism may be an error of the functional, which its values then carry."]}, "run_times": ["r²SCAN+rVV10 relaxation of a bulk metal in the DFT code (1 atoms): 9 s on 8 vCPUs (AMD EPYC).", "r²SCAN+rVV10 relaxation of a clean slab (64 atoms): 1,235 s on 16 vCPUs (AMD EPYC).", "PBEsol relaxation of a bulk metal in the DFT code (1 atoms): 8 s on 8 vCPUs (AMD EPYC).", "PBEsol relaxation of a clean slab, 2 runs (64 atoms): 168 to 600 s each on 16 vCPUs (Intel Xeon).", "search for sites and paths on the learned potential PET-MAD-S v1.6.0 (65 atoms): 172 s on 8 vCPUs (AMD EPYC).", "PBEsol single points that steer the search in the DFT code, 2 runs (65 atoms): 15 to 18 s each on one H100.", "search for sites and paths on the learned potential PET-MAD-S v1.6.0, corrected to the DFT points so far, 3 runs (65 atoms): 117 to 218 s each on 8 vCPUs (AMD EPYC, Intel Xeon).", "PBEsol points that settle a minimum, and its search for lower states, in the DFT code, 2 runs (65 atoms): 31 to 33 s each on one H100.", "PBEsol points that settle a saddle, and its search for lower states, in the DFT code (65 atoms): 39 s on one H100.", "PBEsol single point of a clean slab, with the search for lower states, in the DFT code (64 atoms): 318 s on 16 vCPUs (AMD EPYC).", "PBEsol states of a free atom in the DFT code (1 atoms): 24 s on 8 vCPUs (AMD EPYC).", "PBEsol single points for the adatom's vibrations in the DFT code, 2 runs (65 atoms): 18 to 21 s each on one H100.", "r²SCAN+rVV10 single point of a clean slab, with the search for lower states, in the DFT code (64 atoms): 575 s on 16 vCPUs (Intel Xeon).", "r²SCAN+rVV10 states of a free atom in the DFT code (1 atoms): 146 s on 8 vCPUs (AMD EPYC).", "r²SCAN+rVV10 points that settle a minimum, and its search for lower states, in the DFT code, 2 runs (65 atoms): 60 to 75 s each on one H100.", "r²SCAN+rVV10 points that settle a saddle, and its search for lower states, in the DFT code (65 atoms): 63 s on one H100.", "RPBE relaxation of a bulk metal in the DFT code (1 atoms): 8 s on 8 vCPUs (AMD EPYC).", "RPBE relaxation of a clean slab, 2 runs (64 atoms): 70 to 372 s each on 16 vCPUs (AMD EPYC, Intel Xeon).", "RPBE single point of a clean slab, with the search for lower states, in the DFT code (64 atoms): 419 s on 16 vCPUs (Intel Xeon).", "RPBE states of a free atom in the DFT code (1 atoms): 65 s on 8 vCPUs (AMD EPYC).", "RPBE points that settle a minimum, and its search for lower states, in the DFT code, 2 runs (65 atoms): 33 to 34 s each on one H100.", "RPBE points that settle a saddle, and its search for lower states, in the DFT code (65 atoms): 55 s on one H100."]}